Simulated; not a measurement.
{"series": "S on the dangling bonds in a stack of SiO₂ on strained Si₀.₇₅Ge₀.₂₅(110)", "what_changes": "the site", "about": "These values are gathered from the members' own records, and the series may have further members that aren't given here. A pair of members is compared in the methods that have both. The methods disagree on it if two put it in opposite orders, each by more than any stated margin, and it's otherwise too close to tell if one is within that margin. Signs are counted likewise. A percentage is null where the mean size is within the margin. Agreement between methods doesn't show that they're right.", "quantities": [{"quantity": "the binding energy against the free atoms or radicals, in eV, with the Fermi level at mid-gap in Si₀.₇₅Ge₀.₂₅", "methods_and_checks": ["Plane-wave PAW DFT, with waves that fade out about a cutoff of 510 eV and end at 561, the one k-point (¼, ¼, ¼) and 0.01 eV of Gaussian smearing. The meta-GGA r²SCAN and the screened hybrid HSE06 each relaxed all the atoms, at a fixed lattice. The learned potential PET-MAD proposed the forms. Each defect is in its lowest held charge, and a group such as OH is whole unless a note says otherwise. A layer's band edges are calculated apart, in the same functional on a k-mesh, and lined up by the potential at its inner atoms. They are the bulk material's, and lack a thin layer's confinement, though a monolayer's are those of the lone sheet. A crystal's have r²SCAN's shift from spin–orbit coupling, which nothing else has, and a glass's lie in the tails of its bands. Against 10 measured activation energies of H₂'s reaction with dangling bonds and of the H's loss, with zero-point terms, HSE06 was 0.35 eV off on average (16% of their size). That missed our marks, but beat predicting no change between like cases. The others' mean misses were: HISS 0.36 eV (17%), r²SCAN 0.39 eV (18%). At the Si and Ge of a channel, its barriers counted from H₂ in the gas were on average 0.33 eV too low (21%), and its energies to free an H atom 0.48 eV too high (18%). Some of the measured barriers count from H₂ dissolved in the oxide, which could move that first error by 0.1 eV (6%) either way. Those are all in Si, SiGe, SiC or SiO₂, and no other material's, passivant's or step's energy was checked. r²SCAN's anharmonic X–H stretches were on average 2.6% from 12 measured ones, some of them on free surfaces. That failed our check, as it did no better between like cases than predicting no change. Against 10 measured levels of dangling bonds at Si and SiC under SiO₂, HSE06 was 0.58 eV off on average (28% of the gap). That failed our check, as it did no better between like cases than predicting no change. On Si its +1/0 levels were on average 0.31 eV too low (28%), and its 0/−1 levels 0.13 eV too high (12%). On SiC those of a C adatom over a second-layer C, which may not be the measured centre, were 2.01 eV too high (62%). Against 46 measured levels of main-group defects in bulk crystals, placed in the middle of such stacks' channels, HSE06 gave a value for 43, and was 0.13 eV off on average (7% of the gap). That missed our marks, but beat predicting no change between like cases. Against 24 measured levels of transition metals placed likewise, HSE06 was 0.18 eV off on average (13% of the gap). That passed our check. Against 9 measured levels in insulators, which are less surely assigned, HSE06 gave a value for 7, and was 0.54 eV off on average (8% of the insulator's calculated gap), mostly too low. That missed our marks, but beat predicting no change between like cases. Against 36 measured valence offsets at insulators, HSE06 was 0.73 eV off on average (36% of their size), mostly too low. That missed our marks, but beat predicting no change between like cases. HSE06's isotropic hyperfine couplings were a median of 22% from 9 measured ones. That missed our marks, but beat predicting no change between like cases."], "members": [{"member": "a dangling bond on Si, backed by three O, at H127, 4.3 Å into the amorphous SiO₂ from interface 2, strained Si₀.₇₅Ge₀.₂₅(110) under SiO₂", "note": "At mid-gap HSE06 has the charge +1 when bare, and −1 with the passivant. The stack was built round an H atom at this site, so a larger passivant may have less room than one that was there as the insulator grew. Bare: In r²SCAN the search found a lower electronic state for charge −1, whose energy is given without a relaxation of its own.", "HSE06": 3.41, "HISS": 3.34, "r²SCAN": 3.86}, {"member": "a dangling bond on Si, backed by two O and one Si, at H123, 1.4 Å into the amorphous SiO₂ from interface 1, strained Si₀.₇₅Ge₀.₂₅(110) under SiO₂", "note": "At mid-gap HSE06 has the charge 0 when bare, and −1 with the passivant. The stack was built round an H atom at this site, so a larger passivant may have less room than one that was there as the insulator grew. In HSE06 the passivant isn't only a cap, as it also bonds to other atoms: in charge +1, Si113 and Si117; in charge 0, Si117; in charge −1, Si130. Such a charge's energies aren't those of one bond.", "HSE06": 3.99, "HISS": 3.85, "r²SCAN": 4.27}], "agreement": {"margin": 0.05, "all methods": {"on_each_member's_sign": {"agree": 2, "disagree": 0}, "on_each_pair's_order": {"agree": 1, "disagree": 0}}, "HISS against HSE06": {"on_each_member's_sign": {"agree": 2, "disagree": 0}, "on_each_pair's_order": {"agree": 1, "disagree": 0}, "mean_difference": -0.105, "mean_absolute_difference_as_percent_of_the_mean_size": 2.8, "mean_absolute_difference_in_changes_between_members_as_percent_of_their_mean_size": 12.1}, "r²SCAN against HSE06": {"on_each_member's_sign": {"agree": 2, "disagree": 0}, "on_each_pair's_order": {"agree": 1, "disagree": 0}, "mean_difference": 0.365, "mean_absolute_difference_as_percent_of_the_mean_size": 9.9, "mean_absolute_difference_in_changes_between_members_as_percent_of_their_mean_size": 29.3}}}, {"quantity": "the energy that passivation takes up, in eV, with atoms exchanged with their elements and the Fermi level at mid-gap in Si₀.₇₅Ge₀.₂₅", "methods_and_checks": ["Plane-wave PAW DFT, with waves that fade out about a cutoff of 510 eV and end at 561, the one k-point (¼, ¼, ¼) and 0.01 eV of Gaussian smearing. The meta-GGA r²SCAN and the screened hybrid HSE06 each relaxed all the atoms, at a fixed lattice. The learned potential PET-MAD proposed the forms. Each defect is in its lowest held charge, and a group such as OH is whole unless a note says otherwise. A layer's band edges are calculated apart, in the same functional on a k-mesh, and lined up by the potential at its inner atoms. They are the bulk material's, and lack a thin layer's confinement, though a monolayer's are those of the lone sheet. A crystal's have r²SCAN's shift from spin–orbit coupling, which nothing else has, and a glass's lie in the tails of its bands. Against 10 measured activation energies of H₂'s reaction with dangling bonds and of the H's loss, with zero-point terms, HSE06 was 0.35 eV off on average (16% of their size). That missed our marks, but beat predicting no change between like cases. The others' mean misses were: HISS 0.36 eV (17%), r²SCAN 0.39 eV (18%). At the Si and Ge of a channel, its barriers counted from H₂ in the gas were on average 0.33 eV too low (21%), and its energies to free an H atom 0.48 eV too high (18%). Some of the measured barriers count from H₂ dissolved in the oxide, which could move that first error by 0.1 eV (6%) either way. Those are all in Si, SiGe, SiC or SiO₂, and no other material's, passivant's or step's energy was checked. r²SCAN's anharmonic X–H stretches were on average 2.6% from 12 measured ones, some of them on free surfaces. That failed our check, as it did no better between like cases than predicting no change. Against 10 measured levels of dangling bonds at Si and SiC under SiO₂, HSE06 was 0.58 eV off on average (28% of the gap). That failed our check, as it did no better between like cases than predicting no change. On Si its +1/0 levels were on average 0.31 eV too low (28%), and its 0/−1 levels 0.13 eV too high (12%). On SiC those of a C adatom over a second-layer C, which may not be the measured centre, were 2.01 eV too high (62%). Against 46 measured levels of main-group defects in bulk crystals, placed in the middle of such stacks' channels, HSE06 gave a value for 43, and was 0.13 eV off on average (7% of the gap). That missed our marks, but beat predicting no change between like cases. Against 24 measured levels of transition metals placed likewise, HSE06 was 0.18 eV off on average (13% of the gap). That passed our check. Against 9 measured levels in insulators, which are less surely assigned, HSE06 gave a value for 7, and was 0.54 eV off on average (8% of the insulator's calculated gap), mostly too low. That missed our marks, but beat predicting no change between like cases. Against 36 measured valence offsets at insulators, HSE06 was 0.73 eV off on average (36% of their size), mostly too low. That missed our marks, but beat predicting no change between like cases. HSE06's isotropic hyperfine couplings were a median of 22% from 9 measured ones. That missed our marks, but beat predicting no change between like cases."], "members": [{"member": "a dangling bond on Si, backed by three O, at H127, 4.3 Å into the amorphous SiO₂ from interface 2, strained Si₀.₇₅Ge₀.₂₅(110) under SiO₂", "note": "At mid-gap HSE06 has the charge +1 when bare, and −1 with the passivant. The stack was built round an H atom at this site, so a larger passivant may have less room than one that was there as the insulator grew. Bare: In r²SCAN the search found a lower electronic state for charge −1, whose energy is given without a relaxation of its own.", "r²SCAN": -0.91}, {"member": "a dangling bond on Si, backed by two O and one Si, at H123, 1.4 Å into the amorphous SiO₂ from interface 1, strained Si₀.₇₅Ge₀.₂₅(110) under SiO₂", "note": "At mid-gap HSE06 has the charge 0 when bare, and −1 with the passivant. The stack was built round an H atom at this site, so a larger passivant may have less room than one that was there as the insulator grew. In HSE06 the passivant isn't only a cap, as it also bonds to other atoms: in charge +1, Si113 and Si117; in charge 0, Si117; in charge −1, Si130. Such a charge's energies aren't those of one bond.", "HSE06": -1.14, "HISS": -1.16, "r²SCAN": -1.32}]}, {"quantity": "the level 0/−1 with the passivant, in eV over the valence edge of Si₀.₇₅Ge₀.₂₅", "methods_and_checks": ["Plane-wave PAW DFT, with waves that fade out about a cutoff of 510 eV and end at 561, the one k-point (¼, ¼, ¼) and 0.01 eV of Gaussian smearing. The meta-GGA r²SCAN and the screened hybrid HSE06 each relaxed all the atoms, at a fixed lattice. The learned potential PET-MAD proposed the forms. Each defect is in its lowest held charge, and a group such as OH is whole unless a note says otherwise. A layer's band edges are calculated apart, in the same functional on a k-mesh, and lined up by the potential at its inner atoms. They are the bulk material's, and lack a thin layer's confinement, though a monolayer's are those of the lone sheet. A crystal's have r²SCAN's shift from spin–orbit coupling, which nothing else has, and a glass's lie in the tails of its bands. Against 10 measured activation energies of H₂'s reaction with dangling bonds and of the H's loss, with zero-point terms, HSE06 was 0.35 eV off on average (16% of their size). That missed our marks, but beat predicting no change between like cases. The others' mean misses were: HISS 0.36 eV (17%), r²SCAN 0.39 eV (18%). At the Si and Ge of a channel, its barriers counted from H₂ in the gas were on average 0.33 eV too low (21%), and its energies to free an H atom 0.48 eV too high (18%). Some of the measured barriers count from H₂ dissolved in the oxide, which could move that first error by 0.1 eV (6%) either way. Those are all in Si, SiGe, SiC or SiO₂, and no other material's, passivant's or step's energy was checked. r²SCAN's anharmonic X–H stretches were on average 2.6% from 12 measured ones, some of them on free surfaces. That failed our check, as it did no better between like cases than predicting no change. Against 10 measured levels of dangling bonds at Si and SiC under SiO₂, HSE06 was 0.58 eV off on average (28% of the gap). That failed our check, as it did no better between like cases than predicting no change. On Si its +1/0 levels were on average 0.31 eV too low (28%), and its 0/−1 levels 0.13 eV too high (12%). On SiC those of a C adatom over a second-layer C, which may not be the measured centre, were 2.01 eV too high (62%). Against 46 measured levels of main-group defects in bulk crystals, placed in the middle of such stacks' channels, HSE06 gave a value for 43, and was 0.13 eV off on average (7% of the gap). That missed our marks, but beat predicting no change between like cases. Against 24 measured levels of transition metals placed likewise, HSE06 was 0.18 eV off on average (13% of the gap). That passed our check. Against 9 measured levels in insulators, which are less surely assigned, HSE06 gave a value for 7, and was 0.54 eV off on average (8% of the insulator's calculated gap), mostly too low. That missed our marks, but beat predicting no change between like cases. Against 36 measured valence offsets at insulators, HSE06 was 0.73 eV off on average (36% of their size), mostly too low. That missed our marks, but beat predicting no change between like cases. HSE06's isotropic hyperfine couplings were a median of 22% from 9 measured ones. That missed our marks, but beat predicting no change between like cases."], "members": [{"member": "a dangling bond on Si, backed by three O, at H127, 4.3 Å into the amorphous SiO₂ from interface 2, strained Si₀.₇₅Ge₀.₂₅(110) under SiO₂", "note": "The stack was built round an H atom at this site, so a larger passivant may have less room than one that was there as the insulator grew. Bare: In r²SCAN the search found a lower electronic state for charge −1, whose energy is given without a relaxation of its own.", "HSE06": 0.38, "TASK": -0.13, "r²SCAN": 0.05}, {"member": "a dangling bond on Si, backed by two O and one Si, at H123, 1.4 Å into the amorphous SiO₂ from interface 1, strained Si₀.₇₅Ge₀.₂₅(110) under SiO₂", "note": "In HSE06 these two charges are never the lowest together. The stack was built round an H atom at this site, so a larger passivant may have less room than one that was there as the insulator grew. In HSE06 the passivant isn't only a cap, as it also bonds to other atoms: in charge +1, Si113 and Si117; in charge 0, Si117; in charge −1, Si130. Such a charge's energies aren't those of one bond.", "HSE06": -0.34, "HISS": -0.2, "TASK": -0.62, "r²SCAN": -0.56}]}]}